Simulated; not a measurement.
{"formula": "Ni8Zn2Sn", "space_group": "C2/m", "property": "magnetic moments under pressure", "method": {"name": "r²SCAN, from cells of slightly less and more volume with the shape and atoms relaxed, at 0 K", "program": "dft", "known_error": "In our tests of r²SCAN on three strongly magnetic metals, the net moment's fall with pressure was within 12% of the measured one in two of them, but three times too small in YFe₂, and in 29 crystals whose d ln m/d ln V was 1 or more, another meta-GGA found no magnetic order in half, and typically differed by a factor of two in the rest."}, "notes": ["The values leave out spin–orbit coupling."], "caution": "The crystal's structure or ground state is in some doubt; see the notes after the results.", "values": {"log_moment_slope_with_log_volume": 4.72, "hydrostatic_bulk_modulus_GPa": 182}, "structure": {"cell": {"a": 12.899, "b": 3.64, "c": 5.656, "beta": 105.31}, "sites": [["Ni", "4i", 0.0919, 0, 0.4656], ["Ni", "4i", 0.1845, 0, 0.9109], ["Ni", "4i", 0.3585, 0, 0.8084], ["Ni", "4i", 0.4544, 0, 0.2849], ["Zn", "4i", 0.2746, 0, 0.3561], ["Sn", "2a", 0, 0, 0]], "relaxed_in": "r²SCAN", "starting_structure": "a calculated one from the Alexandria database"}, "ground_state": {"method": "r²SCAN", "program": "dft", "energy_above_hull_meV_per_atom": 46, "magnetic_order": "ferromagnetic", "kind_of_order_is_decided_in_this_method": false}, "notes_on_the_results": {"notes": ["With 2% less and more volume (steps of 0.02 in ln V), and the shape and atoms relaxed, in the same magnetic order, the pressure changes by +3.81 and −3.46 GPa, which is a bulk modulus of 182 GPa. Each 1% of volume changes a by 0.34%, b by 0.33% and c by 0.33%, and the angles too.", "The integral of the spin density's size, which is 0.27 μB per atom, changes by −10.27% when squeezed and by +8.60% when stretched, so d ln m/d ln V is 4.72. The net moment changes by −0.225 and +0.185 μB per formula unit.", "The remaining notes are on the crystal's structure and ground state.", "The magnetic order is undecided, since the lowest states are too close to rank with confidence. DFT often gives a metal weak moments that the real one lacks, so this one's may not be real."]}, "run_times": {"this_property": ["r²SCAN relaxation in a fixed cell, 9 runs (11 atoms, 800 k-points, spin-polarised): from 31 s (2 steps) to 2.5 min (3 steps) on 16 vCPUs, summing to 14 min."]}}